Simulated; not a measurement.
{"formula": "V5Ge3", "space_group": "P6_3/mcm", "property": "surface energy and work function", "of": {"face": "(0 0 0 1)", "termination": "half a plane of V, with V3Ge3 at 1.25 Å beneath it as cut"}, "method": {"name": "r²SCAN on a slab", "program": "dft", "known_error": "In our r²SCAN tests on four faces of Fe and Ni, work functions were 0.25 to 1.0 eV too low, and Fe's mean surface energy matched measurement; other magnets' are untested."}, "notes": ["Those differ slightly, which adds to the error of any difference between the runs, and can by itself fail a check.", "The slab was started in the crystal's magnetic order, and no other was tried at the face.", "The surface stress is rough: in our test on one face of a metal, it went from 0.8 to 1.9 N/m with the mesh and the thickness.", "The moments are sizes, for each element's outermost atoms, however deep those lie. Each is within a sphere whose radius is about 0.4 of its atom's shortest bond, so a change in that bond at the face changes the value by that alone.", "The cut leaves half of one plane on each side, and a face that ends in a whole plane can have very different values.", "The cut breaks 30.4 V–V (2.49 to 3.13 Å) and 26.0 V–Ge (2.56 to 2.70 Å) bonds per nm², for the two new faces together.", "The slab is bare and stoichiometric. A learned potential (PET-OMat) chose its cut and starting positions, from which r²SCAN relaxed it, with its middle held. A reconstruction may have been missed, and no other thickness was tried.", "The remaining notes are on the crystal's structure and ground state.", "A real form can lie above another if it is made at high pressure or temperature. DFT can also misrank two forms, as r²SCAN puts rutile above anatase, and hcp Co above bcc.", "r²SCAN can give a metal moments that are too large, or that the real one lacks, and can choose the wrong order."], "caution": "The crystal's structure or ground state is in some doubt; see the notes after the results.", "structure": {"cell": {"a": 7.296, "c": 4.973}, "sites": [["V", "4d", "1/3", "2/3", 0], ["V", "6g", 0.2503, 0, 0.25], ["Ge", "6g", 0.6103, 0, 0.25]], "relaxed_in": "r²SCAN", "starting_structure": "a calculated one from the Materials Project", "slab": {"atoms": 48, "thickness_A": 14.9, "surface_cell": {"a": 7.29, "b": 7.29, "gamma": 119.7}}}, "values": {"surface_energy_J_per_m2": 1.67, "work_function_eV": 3.85, "tensile_surface_stress_averaged_over_directions_N_per_m": 2.0, "outer_atoms_move_out_from_slab_middle_A": {"V": -0.09}, "moment_within_spheres_of_topmost_atoms_μB": {"V": 1.86}, "their_moment_within_spheres_in_the_crystal_μB": {"V": 0.77}}, "ground_state": {"method": "r²SCAN", "program": "dft", "energy_above_hull_meV_per_atom": 39, "magnetic_order": "ferrimagnetic"}, "notes_on_the_results": {"notes": ["Another cut of this face gives 1.73 J/m², as the mean of its two sides.", "Another cut of this face gives 1.7 J/m².", "The remaining notes are on the crystal's structure and ground state.", "The crystal lies 39 meV per atom above another structure of this formula, one from the Materials Project in space group I4/mcm.", "A non-collinear magnetic order, of which none was calculated, is likely to be lower.", "In its magnetic order, a distortion strains the crystal by up to 0.6% and shifts atoms by up to 0.03 Å, which is averaged out in the structure that is given."]}, "run_times": {"this_property": ["The learned potential PET-OMat, first guess at the structure, which DFT may not use (16 atoms): 12 s on 4 vCPUs (AMD EPYC).", "The learned potential PET-OMat, screening and relaxations of candidate slabs, 3 runs (at most 96 atoms): from 71 s (1 face) to 5.1 min (11 faces) on 16 vCPUs, summing to 8.0 min.", "r²SCAN relaxation in a fixed cell, with its SCF unconverged, 2 runs (48 atoms, 25 k-points, spin-polarised, cell with vacuum): 30 min and 52 min (2 steps) on 16 vCPUs (AMD EPYC).", "r²SCAN relaxation in a fixed cell, 2 runs (48 atoms, 25 k-points, spin-polarised, cell with vacuum): 1.8 h (9 steps) and 4.9 h (11 steps) on 32 vCPUs.", "r²SCAN relaxation in a fixed cell, 3 runs (48 atoms, 25 k-points, spin-polarised, cell with vacuum): from 26 min to 55 min (both of those: 5 steps) on 16 vCPUs (AMD EPYC), summing to 2.1 h.", "r²SCAN single point, 9 runs (spin-polarised): from 72 s (16 atoms, 896 k-points) to 5.1 min (48 atoms, 64 k-points, cell with vacuum) on 16 vCPUs (AMD EPYC), summing to 28 min.", "r²SCAN relaxation in a fixed cell, 2 runs (spin-polarised, cell with vacuum): 3.1 min (32 atoms, 40 k-points, 8 steps) and 4.6 min (48 atoms, 25 k-points, 10 steps) on 16 vCPUs (AMD EPYC).", "r²SCAN single point (48 atoms, 56 k-points, spin-polarised, cell with vacuum): 65 min on 16 vCPUs (AMD EPYC).", "Together these used 298 vCPU-hours.", "These runs were for 7 cuts of its faces together."]}}